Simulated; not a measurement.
{"formula": "HgP2", "space_group": "P6_3/mmc", "property": "electronic permittivity and Born charges", "method": {"name": "HSE06 perturbation theory, with the ions held, on the structure from r²SCAN+rVV10", "program": "dft", "known_error": "In our tests of HSE06 on 19 crystals without moments, the electronic permittivity was typically 2% from the measured one, and at worst 35% too low."}, "notes": ["The indices and the reflectance, at normal incidence, hold well below the gap and above the vibrations, and the polarisability is by Clausius and Mossotti's relation. A single permittivity is a mean over directions, and the single index and the reflectance follow from the mean electronic permittivity. The principal indices are listed lowest first, and the birefringence is their spread.", "Tensors have x along a and y in the plane of a and b, and a Born tensor is that of the atom at its site's listed position, with a row for each direction of the field.", "The structure's stability wasn't tested in HSE06.", "The values leave out spin–orbit coupling."], "caution": "Some of these results are doubtful; see the notes after them.", "values": {"electronic_permittivity": 19.6, "refractive_index": 4.43, "principal_refractive_indices": [3.724, 4.742, 4.742], "birefringence": 1.018, "reflectance_below_the_gap": 0.399, "electronic_polarisability_Å3_per_formula_unit": 13.9, "electronic_permittivity_tensor": [[22.5, 0, 0], [0, 22.5, 0], [0, 0, 13.9]], "born_charges_e": [{"site": "Hg", "mean": 0.05, "tensor": [[0.31, 0, 0], [0, 0.31, 0], [0, 0, -0.47]]}, {"site": "P", "mean": -0.02, "tensor": [[-0.15, 0, 0], [0, -0.15, 0], [0, 0, 0.24]]}]}, "structure": {"cell": {"a": 3.264, "c": 14.633}, "sites": [["Hg", "2b", 0, 0, 0.25], ["P", "4f", "1/3", "2/3", 0.042]], "relaxed_in": "r²SCAN+rVV10", "starting_structure": "a calculated one from the Alexandria database"}, "ground_state": {"method": "r²SCAN+rVV10", "program": "dft", "energy_above_hull_meV_per_atom": 38, "magnetic_order": "none"}, "notes_on_the_results": {"notes": ["The DFT code puts the error of ε∞ from its k-points at 0.36, or 1.8% of its mean, which is within the 5% that we allow.", "Where the gap without exact exchange is narrow or closed, as it is here, HSE06's electronic permittivity can be far off.", "The remaining notes are on the crystal's structure and ground state.", "Another structure of this formula, one built by analogy with a form of CdP₂, in space group Pna2_1, lies 34 meV per atom below the crystal.", "In r²SCAN+rVV10, a gap as narrow as this crystal's is often half the real one, or less."]}, "run_times": {"this_property": ["HSE06 single point (6 atoms, 98 k-points): 10 s on 16 vCPUs (AMD EPYC).", "HSE06 DFPT permittivity and Born charges with their ground state (6 atoms, 98 k-points, 3,456-point k-mesh for the field's response in a reduced basis, 16-point k-mesh for the exact exchange in that response): 7.8 min on 32 vCPUs (AMD EPYC).", "Together these used 4.2 vCPU-hours."]}}